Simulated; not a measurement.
{"formula": "YNiZn2", "space_group": "Cmcm", "property": "plasma frequency and Fermi velocity", "method": {"name": "r²SCAN", "program": "The DFT code and BoltzTraP2 26.3.1", "known_error": "In our tests on 28 metals, its plasma frequencies missed the measured ones by 13% in the median and were mostly too high, most of all in the magnets Fe and FeSn, at 1.7 and 2.6 times the measured."}, "notes": ["BoltzTraP2 interpolated the bands from 672 irreducible k-points. The sums over the Fermi surface are at 300 K, without spin–orbit coupling. The plasma frequency is Drude's, unscreened. All electrons are taken to have one mean free path λ, which isn't calculated. Correlations that make electrons heavier are left out."], "structure": {"cell": {"a": 3.974, "b": 9.378, "c": 7.186}, "sites": [["Y", "4c", 0, 0.0629, 0.25], ["Ni", "4c", 0, 0.7798, 0.25], ["Zn", "8f", 0, 0.3487, 0.055]], "relaxed_in": "r²SCAN", "starting_structure": "a calculated one from the Open Quantum Materials Database"}, "values": {"plasma_frequency_eV": 4.34, "rms_fermi_velocity_1e5_m_per_s": 4.95, "resistivity_times_mean_free_path_1e-16_ohm_m2": 13.7, "lowest_plasma_frequency_eV": 3.43, "highest_plasma_frequency_eV": 5.03, "resistivity_times_mean_free_path_along_best_axis_1e-16_ohm_m2": 10.3, "resistivity_times_mean_free_path_along_worst_axis_1e-16_ohm_m2": 21.7}, "ground_state": {"method": "r²SCAN", "program": "dft", "energy_above_hull_meV_per_atom": 4, "magnetic_order": "none"}, "notes_on_the_results": {"notes": ["The plasma frequency is 5.03 eV along a, 4.41 along c and 3.43 along b, with a root mean square of 4.34. On their own k-mesh, these sums have 0.49 states per eV and atom at the Fermi level.", "The resistivity times λ is 10.3 × 10⁻¹⁶ Ω m² along a, 13.2 along c and 21.7 along b, with a harmonic mean of 13.7."]}, "run_times": {"this_property": ["r²SCAN single point with band energies (8 atoms, 400 k-points, bands at 102 k-points): 14 s on 4 vCPUs (AMD EPYC).", "r²SCAN single point with band energies, 4 runs (8 atoms, 400 k-points): from 11 s (bands at 264 k-points) to 13 s (bands at 320 k-points) on 16 vCPUs (AMD EPYC), summing to 46 s.", "BoltzTraP2, band interpolation and Boltzmann transport, 3 runs (8 atoms, 6 bands): from 5 s (102 irreducible k-points) to 7 s (672 irreducible k-points) on 4 vCPUs (Intel Xeon), summing to 19 s.", "Together these used 14 vCPU-minutes."]}}